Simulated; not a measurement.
{"formula": "PbMnInBr5", "space_group": "C2/c", "property": "relaxed structure and formation energy", "method": {"name": "r²SCAN+U+rVV10 (U = 1.7 eV on Mn)", "program": "dft", "known_error": "On oxides and halides with a U in our tests, it missed measured formation enthalpies by 0.03 eV per atom and volumes by 2% on average. Its competing phases and elements may have used any of our builds. Put on one zero, their energies agreed within 0.13 meV per atom in nine of ten, but about one magnetic run in fifty ended in another state."}, "notes": ["A learned potential took the relaxation's first steps, and DFT finished it. No distortion of lower symmetry was looked for, except any that an order of spins or orbitals brings, so the crystal may be unstable against one.", "The values with spin–orbit coupling rest on a further run, with no atom moved and the spins started along c. All the others leave it out. In our tests on four compounds of Pb, formation energies lay 0.12 eV per atom below measured enthalpies on average without the coupling, and 0.03 below with it.", "The hull is built from a list of measured and predicted phases of these elements, in the same method. Most of those were relaxed by a learned potential and then loosely by DFT, which in a few left the potential's cell as it was.", "The energies of the metals with a U, and of O₂, F₂ and Cl₂, each have a shift that is fitted to measured formation enthalpies.", "A label such as Br1 counts that element's sites, in the structure's order.", "Our list of phases has no other structure of this formula, so none was compared.", "In our tests on five chlorides and bromides, the gap in r²SCAN with a U was up to 1.5 eV too narrow.", "With spin–orbit coupling a gap in r²SCAN+U+rVV10 is usually too narrow, so it needn't be nearer the real one than the gap without.", "r²SCAN+U+rVV10 can choose the wrong magnetic order, or give one to a crystal that really has none."], "structure": {"cell": {"a": 9.375, "b": 12.77, "c": 10.219, "beta": 112.75}, "sites": [["Pb", "4a", 0, 0, 0], ["Mn", "4e", 0, 0.3199, 0.25], ["In", "4e", 0, 0.6464, 0.25], ["Br", "4e", 0, 0.888, 0.25], ["Br", "8f", 0.1377, 0.2094, 0.1321], ["Br", "8f", 0.1733, 0.4286, 0.4574]], "relaxed_in": "r²SCAN+U+rVV10 (U = 1.7 eV on Mn)", "before_relaxation": {"source": "a calculated one from the Alexandria database", "space_group": "C2/c", "cell": {"a": 9.685, "b": 12.906, "c": 10.734, "beta": 114.28}, "sites": [["Pb", "4a", 0, 0, 0], ["Mn", "4e", 0, 0.3176, 0.25], ["In", "4e", 0, 0.6528, 0.25], ["Br", "4e", 0, 0.8983, 0.25], ["Br", "8f", 0.1307, 0.2096, 0.1369], ["Br", "8f", 0.1702, 0.4345, 0.4372]]}}, "values": {"formation_energy_eV_per_atom": -0.971, "energy_above_hull_meV_per_atom": 87, "band_gap_eV": 3.2, "gap_is_direct": false, "least_direct_gap_eV": 3.29, "density_g_per_cm3": 4.57, "volume_Å3_per_atom": 35.26, "magnetic_order": "antiferromagnetic", "kind_of_order_is_decided_in_this_method": true, "net_moment_μB_per_formula_unit": 0.0, "formation_energy_with_spin_orbit_eV_per_atom": -0.932, "band_gap_with_spin_orbit_eV": 2.76, "dimensions_of_bonding": 3, "is_polar": false, "nearest_neighbours_Å": {"Mn–Br": 2.51, "Pb–Br": 2.93, "In–Br": 3.09}, "neighbours": {"Pb": "6 Br (2 at 2.93, 2 at 3.05 and 2 at 3.06 Å) [PbBr₆ octahedron, angles 79 to 101°]", "Mn": "4 Br (2 at 2.51 and 2 at 2.53 Å) [MnBr₄ tetrahedron, angles 101 to 115°]", "In": "5 Br (1 at 3.09, 2 at 3.24 and 2 at 3.49 Å) [4 more Br at 4.03 to 4.05 Å]", "Br1": "2 Pb at 2.93 Å and 1 In at 3.09 Å", "Br2": "1 Mn at 2.51 Å, 1 Pb at 3.05 Å and 1 In at 3.24 Å", "Br3": "1 Mn at 2.53 Å, 1 Pb at 3.06 Å (Mn–Br–Pb 124°) and 1 In at 3.49 Å"}, "lowest_mixture_of_other_formulas": [{"formula": "Pb2InBr5", "space_group": "P2_1/c", "share_of_atoms": 0.5, "formation_energy_eV_per_atom": -0.985, "structure_is_by_analogy": true}, {"formula": "MnInBr3", "space_group": "Pnma", "share_of_atoms": 0.312, "formation_energy_eV_per_atom": -1.054, "structure_is_from": "the Materials Project"}, {"formula": "MnBr2", "space_group": "P-3m1", "share_of_atoms": 0.188, "formation_energy_eV_per_atom": -1.259, "structure_is_from": "the Materials Project"}], "energy_above_that_mixture_meV_per_atom": 87}, "notes_on_the_results": {"notes": ["Through its 6 Br, Pb shares edges with 2 In, and corners with 2 Pb (Pb–Br–Pb 122°), 4 Mn and 2 In. Through its 4 Br, Mn shares an edge with 1 In, and corners with 4 Pb and 2 In. Through its 5 Br, In shares edges with 2 Pb and 1 Mn, and corners with 2 Pb and 2 Mn.", "The formation energy is relative to fcc Pb, Mn's fitted energy, fcc In and solid Br₂.", "Occupations of the d shells' natural orbitals, out of 1 for each spin, with U = 1.7 eV on Mn: Mn, majority 1.00 × 3, 0.99 × 2 and minority 0.08, 0.07, 0.06, 0.04, 0.03.", "The band gap is indirect, from a point near k = (0, 0.4, 0) to the zone-boundary point k = (0.5, 0.5, −0.5). The least direct gap lies at a point near k = (0.39, 0.45, −0.41). Here k is in the reciprocal axes of the conventional cell."]}, "run_times": {"relaxation_and_ground_state": ["The learned potential PET-OMat, first guess at the structure, which DFT may not use (16 atoms): 8 s on 4 vCPUs (AMD EPYC).", "r²SCAN+U+rVV10 single point, 13 runs (spin-polarised): from 10 s (16 atoms, 18 k-points) to 31 s (32 atoms, 12 k-points, light settings) on 16 vCPUs, summing to 3.1 min.", "r²SCAN+U+rVV10 relaxation, 3 runs (16 atoms, spin-polarised): from 27 s (84 k-points, 2 steps) to 50 s (18 k-points, 7 steps) on 16 vCPUs (Intel Xeon), summing to 1.9 min.", "r²SCAN+U+rVV10 single point with band energies, 4 runs (16 atoms, spin-polarised): from 17 s (16 k-points, bands at 11 k-points) to 79 s (84 k-points, bands at 46 k-points) on 16 vCPUs (Intel Xeon), summing to 3.5 min.", "r²SCAN+U+rVV10+SOC single point with band energies, 2 runs (16 atoms, 16 k-points): 44 s (bands at 11 k-points) and 84 s (with a search for the band edges over many further k-points) on 16 vCPUs (Intel Xeon).", "Together these used 2.9 vCPU-hours."]}}